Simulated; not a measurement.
{"formula": "S", "space_group": "Cc", "property": "orbital make-up of the electronic states", "method": {"name": "r²SCAN+rVV10, with Löwdin's projections of the states", "program": "our DFT code", "known_error": "In our tests on 61 crystals, our DFT code and VASP agreed within 0.05 eV on a centre and 1 point on a share nine times in ten, but another choice of orbitals often changes a share by 10 to 60% of itself, and typically moves a centre by 0.1 eV, or by 0.3 for an early metal's d and 0.7 for a metal's p."}, "notes": ["Our DFT code projects the states on free atoms' orbitals, made orthogonal by Löwdin's method, and our own script averages over energy, so counts and shares are approximate.", "A shell's centre is the mean energy of the middle 80% of its filled states, over all its element's atoms, and its marks are the means around their 10% and 90% points. Its count includes its share of the bonds, so a formally empty shell has one too.", "Energies are from the valence-band top, and states are counted down to −17 eV. A shell may have gaps between its marks, so its centre is a mean and needn't be a level. Weight in a distant band can pull a mark far out, and the centre too.", "The shares of the highest filled and the lowest empty state are means over any states that are degenerate with them. Those within 0.3 eV can differ, since a flatter band nearby can outweigh that state.", "The rest of the states lies in shells that aren't named, such as most elements' outer s, or in no orbital, as between the atoms.", "The remaining notes are on the crystal's structure and ground state.", "Another structure of this formula, a measured one (COD 9011362) in space group Fddd, made of separate S₈ molecules, lies 84 meV per atom below the crystal.", "The gap in r²SCAN+rVV10 is typically 20 to 30% too narrow, by our tests."], "structure": {"cell": {"a": 7.655, "b": 14.708, "c": 5.772, "beta": 113.18}, "sites": [["S", "4a", 0, 0.0422, 0], ["S", "4a", 0.1168, 0.3323, 0.4725], ["S", "4a", 0.2106, 0.2004, 0.5088], ["S", "4a", 0.3294, 0.1707, 0.8895], ["S", "4a", 0.3532, 0.4411, 0.1334]], "relaxed_in": "r²SCAN+rVV10", "starting_structure": "a calculated one from the Open Quantum Materials Database"}, "values": {"filled_shells": {"S 3p": {"electrons_per_atom": 4.1, "centre_eV": -3.56, "lower_mark_eV": -8.9, "upper_mark_eV": -0.7}}, "shares_within_0.3_eV_of_the_valence_band_top_percent": {"S 3p": 96, "the rest": 4}, "shares_within_0.3_eV_of_the_conduction_band_bottom_percent": {"S 3p": 78, "the rest": 22}, "shares_of_the_highest_filled_state_percent": {"S 3p": 96, "the rest": 4}, "shares_of_the_lowest_empty_state_percent": {"S 3p": 76, "the rest": 24}}, "ground_state": {"method": "r²SCAN+rVV10", "program": "our DFT code", "energy_above_hull_meV_per_atom": 84, "magnetic_order": "none"}, "run_times": {"this_property": ["Our DFT code, r²SCAN+rVV10 single point with density of states (10 atoms, 5×5×5 k-mesh, 11×11×11 k-mesh for the density of states): 29 s on 16 vCPUs (AMD EPYC)."]}}